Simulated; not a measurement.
{"formula": "RbBH4", "space_group": "F-43m", "property": "relaxed structure and ground state", "method": {"name": "LDA", "program": "dft", "in_general": "The crystal is relaxed with density functional theory in a plane-wave PAW code, using LDA, the local density approximation, with spin. DFT starts from a learned potential's guess (PET-MAD or PET-OMat) where that lies near the starting structure, and from the starting structure too where the guess goes far. A few collinear magnetic orders are tried wherever a moment survives, and the relaxation keeps the starting symmetry unless such an order lowers it. All this is at 0 K, for perfectly ordered crystals, without zero-point energy, spin–orbit coupling, a Hubbard U or long-range dispersion forces.", "caveats": ["Its PAW files were made for PBE, and in tests two programs' LDA formation energies typically differed by 0.01 eV per atom, and by 0.02 in oxides.", "At room temperature it is cubic, with its BH₄ ions oriented at random. This is an ordered cubic model, in which they all have the same orientation."]}, "structure": {"cell": {"a": 6.668}, "sites": [["Rb", "4a", 0, 0, 0], ["B", "4b", 0.5, 0.5, 0.5], ["H", "16e", 0.3934, 0.3934, 0.3934]], "relaxed_in": "LDA", "starting_structure": "a calculated one from the Materials Project", "before_relaxation": {"space_group": "F-43m", "cell": {"a": 6.906}, "sites": [["Rb", "4a", 0, 0, 0], ["B", "4b", 0.5, 0.5, 0.5], ["H", "16e", 0.3976, 0.3976, 0.3976]]}}, "values": {"volume_Å3_per_atom": 12.35, "density_g_per_cm3": 2.25, "formation_energy_eV_per_atom": -0.469, "band_gap_eV": 5.46, "least_direct_gap_eV": 5.56, "magnetic_order": "none"}, "notes_on_the_results": {"notes": ["Relaxed RbBH₄: space group F-43m, 6 atoms in the primitive cell, 12.35 Å³ per atom, 2.25 g/cm³", "Neighbours: Rb has 12 H at 2.81 Å. B has 4 H at 1.23 Å. H has 1 B at 1.23 Å and 3 Rb at 2.81 Å.", "Formation energy: −0.469 eV per atom, from bcc Rb (space group Im-3m), α-rhombohedral B (space group R-3m) and H₂ molecules.", "Magnetism: no moments survive from a start with parallel spins.", "Band gap (LDA): 5.46 eV, indirect, from Γ to X. The least direct gap is 5.56 eV, at X."]}, "run_times": {"this_calculation": ["The learned potential PET-MAD, first guess at the structure, which DFT may not use (6 atoms): 17 s on 4 vCPUs (Intel Xeon).", "LDA single point, 2 runs (6 atoms): 3 s (8×8×8 k-mesh) and 4 s (5×5×5 k-mesh, spin-polarised) on 4 vCPUs (Intel Xeon).", "LDA relaxation (6 atoms, 5×5×5 k-mesh, 6 steps): 5 s on 4 vCPUs (Intel Xeon).", "LDA single point with band energies, 2 runs (6 atoms, 5×5×5 k-mesh): 4 s (bands at 12 k-points) and 5 s (bands at 47 k-points) on 4 vCPUs (Intel Xeon).", "Together these used 2.5 vCPU-minutes."]}}